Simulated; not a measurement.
{"formula": "KAg2PS4", "space_group": "I-42m", "property": "lattice thermal conductivity", "of": {"temperature_K": 300}, "method": {"name": "the phonons' Boltzmann equation with three-phonon, four-phonon and isotope scattering, and wave-like tunnelling between branches, on forces from r²SCAN", "program": "The DFT code, phono3py 4.13 and FourPhonon 1.3, with our own scripts for the force constants", "known_error": "In our tests near 300 K, some in PBEsol, crystals that were too anharmonic for this method or had imaginary modes came out at 0.3 to 4 times the measured value."}, "notes": ["Wavevectors q are in the reciprocal axes of the conventional cell.", "The remaining notes are on the crystal's structure and ground state.", "r²SCAN puts Cu's and Ag's filled d levels too high, so such a compound's gap is typically 0.6 to 1.1 eV too narrow, and can close."], "caution": "Some of these results are doubtful; see the notes after them.", "structure": {"cell": {"a": 6.632, "c": 8.247}, "sites": [["K", "2a", 0, 0, 0], ["Ag", "4d", 0, 0.5, 0.25], ["P", "2b", 0, 0, 0.5], ["S", "8i", 0.1813, 0.1813, 0.3601]], "relaxed_in": "r²SCAN", "starting_structure": "a measured one from the Crystallography Open Database"}, "values": {"conductivity_W_per_m_K": null}, "ground_state": {"method": "r²SCAN", "program": "dft", "energy_above_hull_meV_per_atom": 0, "magnetic_order": "none"}, "notes_on_the_results": {"notes": ["The conductivity isn't settled, since at 300 K the calculated widths of its phonons are on average 10.2% of their frequencies, and we trust this perturbation theory only up to 8%. The fitted force constants give no imaginary phonon.", "The solution itself came to 0.62 W/(m K), as a mean over directions. That and the figures below may be far off, and count as no values. In our tests, crystals that were too anharmonic mostly came out at 0.4 to 0.9 times their measured conductivities, but CuI at 4 times. The force constants were fitted to the forces in 140 randomly displaced supercells, with Born charges found by perturbation theory with r²SCAN.", "By direction, the solution came to 0.73 W/(m K) in the plane of a and b, and 0.39 along c.", "The heat capacity is 1.64 MJ/(m³ K). In displacements as large as classical thermal motion's, the cubic forces are 19% of the harmonic ones. The strongest bonds set that figure, which says little of a loosely held atom. Over all the modes, most of which carry little heat, the phonons' widths are on average 10.2% of their frequencies. Four-phonon collisions make 29% of the scattering of those that carry the heat.", "Half of the heat is carried by phonons below 38 cm⁻¹, and nine tenths below 143, in a spectrum that reaches 546 and whose widest gap runs from 295 to 408. Half is carried by free paths of over 2.3 nm, in modes that hold 1.9% of the heat capacity. Half is carried by phonons that are faster than 1.7 km/s, and half by those that live longer than 1.9 ps. These medians follow whichever modes still carry the heat, so more scattering can raise them.", "By frequency, in steps of 100 cm⁻¹ from zero, the shares of the heat are 77, 17, 1, 0, 0 and 5%. By branch, counted from the lowest at each wavevector, the first 6 carry 15, 17, 8, 19, 4 and 7%, and the other 18 together 31%.", "These are the 8 modes with the largest shares of the heat on this mesh of 1,458 wavevectors, each with its number of equivalent wavevectors, its frequency, speed and lifetime, and their joint share: branch 4 at q = (1/9, 0, 1/9), ×8, 29 cm⁻¹, 3.6 km/s, 8.0 ps, 5.3%; branch 2 at q = (1/9, 0, 1/9), ×8, 17 cm⁻¹, 2.2 km/s, 13 ps, 3.2%; branch 1 at q = (1/9, 0, 0), ×4, 11 cm⁻¹, 2.0 km/s, 25 ps, 3.2%; branch 2 at q = (1/9, 0, 0), ×4, 13 cm⁻¹, 2.2 km/s, 18 ps, 2.9%; branch 1 at q = (0, 0, 1/9), ×2, 9 cm⁻¹, 2.0 km/s, 52 ps, 2.4%; branch 2 at q = (0, 0, 1/9), ×2, 9 cm⁻¹, 2.0 km/s, 52 ps, 2.4%; branch 4 at q = (1/9, 1/9, 0), ×4, 35 cm⁻¹, 4.0 km/s, 5.3 ps, 2.3%; branch 4 at q = (1/9, 1/9, 1/9), ×8, 38 cm⁻¹, 3.6 km/s, 3.7 ps, 2.2%. The modes nearest Γ also stand for the longer waves that the mesh misses, so their shares, and those of the lowest frequencies, depend on the mesh. The four-phonon rates are sampled at random, so the lifetime and share of a mode that is scattered mostly that way can be far off.", "It would be 36% higher without four-phonon scattering, the same with one isotope of each element, and the same by relaxation times, which treat every collision as resisting the flow. Tunnelling between modes gives 36% of it, or 0.22 W/(m K), which is left out of the shares of the heat above. Our own correction for the longest sound waves, which phono3py's mesh samples poorly, gives 8% of the conductivity. In grains of 100 nm, whose walls scatter every phonon, it is 0.57 W/(m K), or 92% as much. That includes 0.22 W/(m K) of tunnelling, which was calculated again with the walls' scattering added to the modes' widths. Of the heat in those grains, tunnelling aside, half is carried below 48 cm⁻¹ and nine tenths below 151, and the lowest three branches carry 36%. With tunnelling, the conductivity within such a grain is 0.68 W/(m K) along a, 0.68 along b and 0.34 along c. Tunnelling isn't calculated again for the mean values without four-phonon scattering and with one isotope of each element, but is held at 0.22 W/(m K).", "By the fitted force constants, the lowest optical mode at Γ is 22 cm⁻¹, moving the atoms mostly along c, with 100% of its kinetic energy on Ag; and the lowest mode of the waves that double the cell, at q = (1/2, 1/2, 0), is 28 cm⁻¹, moving the atoms mostly along c, with 89% of its kinetic energy on Ag. Under 40 cm⁻¹ the fit can be off by tens of cm⁻¹, and can hide a weak instability. A mode can be low because its atoms are heavy, so these shares needn't show which atom is held most loosely.", "At 300 K its phonons are strongly damped. Heat then also shifts their frequencies, which is left out, and can change the value by a third or more.", "A separate calculation of its harmonic spectrum, by frozen waves, found no imaginary mode at its own wavevectors."]}, "run_times": {"this_property": ["Drawing of randomly displaced supercells: 1 s on 4 vCPUs (AMD EPYC).", "r²SCAN single point, 66 runs: from 7 s (40 atoms, 2×2×2 k-mesh) to 12 s (40 atoms, 12 k-points) on 16 vCPUs (AMD EPYC), summing to 10 min.", "r²SCAN single point, 78 runs: from 12 s (24 atoms, 12 k-points) to 26 s (32 atoms, 12 k-points) on 4 vCPUs (AMD EPYC), summing to 23 min.", "r²SCAN DFPT permittivity and Born charges with their ground state (8 atoms, 5×5×5 k-mesh, further k-points of its own for the field's response): 19 s on 16 vCPUs (Intel Xeon).", "phono3py and FourPhonon, phonon Boltzmann transport with three-phonon scattering and randomly sampled four-phonon processes, after a fit of force constants to given forces (8 atoms, 1,458 three-phonon q-points): 3.7 min on 16 vCPUs (AMD EPYC).", "Together these used 5.4 vCPU-hours."]}}